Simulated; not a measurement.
{"film": "amorphous Na₂Si₂O₅", "guest": "Mg", "charge": "+2", "method": "Plane-wave PAW DFT in our DFT code, at Γ, in fixed periodic cells with one added atom of the guest. Many starts were proposed by a learned potential, and r²SCAN found every structure here, with a cutoff of 330 eV, coarse grids and a held total spin. Energies are single points at those structures, with a free spin and the program's search for lower electronic states, in r²SCAN, r²SCAN+rVV10 and PBEsol at 570 eV, and in HSE06 and DD-PBE0 at 510 eV. (The cutoffs are smooth, and the program's warnings quote their upper ends, 10% higher.) Another method may prefer another site, spin or path than r²SCAN's. DD-PBE0 is PBE0 with 1/ε∞ of exact exchange, here 0.44. A full shell with a wide gap was tested for a magnetic state only in r²SCAN. There is no spin–orbit coupling, and no thermal or zero-point term. A cell's highest filled and lowest empty Kohn–Sham levels are given where they lie at the guest, shifted for its images, which can put them outside the gap.", "cells": "The film is modelled by 6 periodic cells, with no surface, which were chosen from 8 for a low energy, a wide gap and few dangling bonds. First the learned potential PET-MAD-S 1.6 quenched them from the melt at a median rate of about 70 K/ps, with springs to keep hot anions from pairing. r²SCAN, in an earlier build of our DFT code, then aged each by keeping whichever of over 100 local disturbances lowered it, and r²SCAN+rVV10 relaxed it to zero stress. This record uses 2 of them.", "check_against_measurements": "This film and charge haven't been checked. In the method's main check, which it missed, singly charged ions' barriers in SiO₂ and As₂Se₃ were about a quarter too low. Six looser comparisons were from 56% too low to 31% too high, and four disputed or doubtful measurements were missed by factors of 2 to 9.", "known_errors": "Cells' barriers scatter by a median 21% of their mean. A missed chain leaves a barrier too high, and a missed site too low. Searched twice as hard from another seed, 11 barriers under 2.8 eV moved by a mean of 7% (37% at worst). Higher ones are usually too high: 11 moved by a mean of 12% (39% at worst), mostly downwards. The RPA, at r²SCAN's structures, differed from 113 full shells' barriers by a mean of 4%, and VASP's r²SCAN from 14 barriers by 1%. In cells four times as large, 9 barriers at charge +1 moved by a mean of 1.4%, and 3 other saddles weren't found again. Real films have rarer and deeper traps, and other defects, than a few small cells do.", "film_alone": {"atoms_in_a_cell": {"Na": 24, "O": 60, "Si": 24}, "density_g_per_cm3": 2.49, "r²SCAN_permittivity_at_Γ_as_a_median_of_three_cells": {"static": 5.92, "optical": 2.27}, "gap_at_Γ_eV": {"r²SCAN": 4.28, "r²SCAN+rVV10": 4.16, "PBEsol": 3.69, "HSE06": 5.36, "DD-PBE0": 8.0}}, "definitions": "A cell's barrier is the highest top on the lowest chain of hops found that takes the guest from its lowest site to a site at least 10 Å away, and counts from the lowest site. The search, in r²SCAN, pulled the guest from the low sites in many directions, ran elastic bands between some of them, converged the saddles that mattered, and relaxed to both sides of each. The other methods were run only at the first site and r²SCAN's one or two highest tops, so they can miss their own highest. It's that atom's own barrier, with no field and no other defect. The charge is the whole cell's, and the barrier has no correction for its images. The film's strain energy is that of its atoms as they stand, with the guest taken away, over the untouched film. Its lasting change compares the last site with the first, each emptied and relaxed. Two of the film's atoms count as bonded up to 0.33 Å over their covalent radii's sum, unless both are Si, Ge, B or P and they share two or more N, O or C neighbours. A bond is listed as broken or made only if their distance also changes by over 0.5 Å, and a metal's contacts with metals, Si or Ge aren't listed.", "this_charge's_mean_energy_over_the_stablest_at_mid-gap_eV": {"r²SCAN": 0.0, "HSE06": 0.0}, "mean_barrier_eV": {"r²SCAN+rVV10": 2.73, "PBEsol": 2.64, "HSE06": 2.89, "DD-PBE0": 2.91}, "methods_spread_percent_of_r²SCAN's": 10, "methods_agree_on_the_cells'_order": true, "rates": {"about": "log₁₀ of the rate a second of such a move, from each method's mean barrier, with an assumed prefactor of 10¹³ a second, no field, and the film and the charge unchanged. An error of 0.2 eV is 1.5 powers of ten at 400 °C.", "100 °C": {"r²SCAN": -24.4, "r²SCAN+rVV10": -23.9, "PBEsol": -22.7, "HSE06": -26.0, "DD-PBE0": -26.3, "r²SCAN's_slowest_and_fastest_cells": [-25.9, -23.0]}, "400 °C": {"r²SCAN": -7.7, "r²SCAN+rVV10": -7.4, "PBEsol": -6.8, "HSE06": -8.6, "DD-PBE0": -8.8, "r²SCAN's_slowest_and_fastest_cells": [-8.6, -7.0]}}, "by_cell": {"cell 1": {"search": "5 paths that a learned potential proposed, 207 pulls and 9 bands met 160 sites and 26 converged saddles, in 12,329 force calls, of which the last 4,928 gained little or nothing.", "barrier_eV": {"r²SCAN+rVV10": 2.85, "PBEsol": 2.76, "HSE06": 2.98, "DD-PBE0": 3.07}, "r²SCAN": {"lowest_site": {"film's_bonds_changed": {"broken": {"Na–O": 15}, "made": {"Na–O": 14}}, "neighbours_Å": "O 1.89, O 1.92, O 1.96, O 1.97", "guest's_Bader_charge_e": 1.75, "cell's_moment_μB": 0, "film's_strain_energy_eV": 3.99}, "highest_top": {"distance_from_the_lowest_site_Å": 3.6, "film's_bonds_changed_since_then": {"broken": {"Na–O": 14}, "made": {"Na–O": 16}}, "neighbours_Å": "O 1.91, O 1.98, O 2.01", "guest's_Bader_charge_e": 1.77, "cell's_moment_μB": 0, "film's_strain_energy_eV": 4.76, "atoms_within_3.6_Å_of_the_guest_xyz": "O 1.25 -1.39 -0.38; O 0.95 1.66 0.49; O -1.75 0.13 0.97; O -1.05 -2.29 -1.31; Si 0.65 -2.57 -1.30; Si -1.77 1.31 2.08; Na -2.79 -0.99 -0.81; Si 2.57 1.75 -0.04; Si 0.10 3.13 0.73; O -1.30 2.69 1.40; O -0.15 1.50 -2.94; O 2.73 1.27 -1.51; O -0.77 0.94 3.32"}, "hops": [{"top_eV": 2.22, "top_is": "the highest point of a pull or a band, as no saddle converged", "neighbours_at_the_top_Å": "O 1.90, O 1.95, O 2.02, O 2.08", "next_site_eV": 0.1, "neighbours_there_Å": "O 1.89, O 1.92, O 1.96, O 1.97", "guest_moves_Å": 0.0, "film's_largest_move_Å": 1.1}, {"neighbours_at_the_top_Å": "O 1.91, O 1.98, O 2.01", "next_site_eV": 1.03, "neighbours_there_Å": "O 1.94, O 1.98, O 2.12, O 2.33, O 2.38", "guest_moves_Å": 5.0, "film's_largest_move_Å": 4.7, "lesser_sites_passed": 9}, {"top_eV": 1.67, "neighbours_at_the_top_Å": "O 1.99, O 2.00, O 2.10, O 2.32, Na 3.54", "next_site_eV": 0.55, "neighbours_there_Å": "O 1.94, O 1.99, O 2.05, O 2.08", "guest_moves_Å": 2.8, "film's_largest_move_Å": 2.0, "lesser_sites_passed": 2}, {"top_eV": 2.18, "top_is": "the highest point of a pull or a band, as no saddle converged", "neighbours_at_the_top_Å": "O 1.98, O 1.99, O 2.15, O 2.27, O 2.56, Na 2.64", "next_site_eV": 0.94, "guest_moves_Å": 2.1, "film's_largest_move_Å": 3.4, "lesser_sites_passed": 2}, {"top_eV": 2.05, "top_is": "the highest point of a pull or a band, as no saddle converged", "neighbours_at_the_top_Å": "O 1.91, O 1.97, O 1.99, Na 2.87", "next_site_eV": 0.99, "guest_moves_Å": 0.1, "film's_largest_move_Å": 2.7}, {"top_eV": 2.73, "top_is": "the highest point of a pull or a band, as no saddle converged", "neighbours_at_the_top_Å": "O 1.98, O 2.12, O 2.13, O 2.30", "next_site_eV": 1.56, "neighbours_there_Å": "O 1.90, O 1.95, O 2.02, O 2.30", "guest_moves_Å": 2.6, "film's_largest_move_Å": 2.8, "lesser_sites_passed": 1}], "film's_bonds_changed_at_the_end": {"broken": {"Na–O": 38, "Si–O": 1}, "made": {"Na–O": 34, "Si–O": 1}}, "lasting_change_in_the_film_eV": -0.02}}, "cell 2": {"search": "18 paths that a learned potential proposed, 341 pulls (9 of them drawing together atoms of the film that had lost a bond) and 13 bands met 269 sites and 81 converged saddles, in 22,098 force calls, of which the last 4,591 gained little or nothing. It had gone on from a lower site that was found after it first ended.", "barrier_eV": {"r²SCAN": 2.67, "r²SCAN+rVV10": 2.62, "PBEsol": 2.52, "HSE06": 2.8, "DD-PBE0": 2.75}, "r²SCAN": {"lowest_site": {"film's_bonds_changed": {"broken": {"Na–O": 30, "Si–O": 1}, "made": {"Na–O": 30, "Si–O": 1}}, "neighbours_Å": "O 1.93, O 1.96, O 1.97, O 1.98", "guest's_Bader_charge_e": 1.76, "cell's_moment_μB": 0, "film's_strain_energy_eV": 4.09, "atoms_within_3.6_Å_of_the_guest_xyz": "O 0.57 1.69 0.74; O 1.17 -1.15 1.09; O 0.44 -0.28 -1.90; O -1.98 -0.02 -0.10; Si 0.03 -1.76 -2.42; Si 1.72 2.55 0.05; O -0.58 -2.75 -1.34; Na -2.05 -2.36 0.36; Na -0.68 1.77 -2.66; Si 1.35 -1.75 2.54; Na -2.40 0.37 2.35; Si -3.24 0.39 -0.97; O 1.39 2.68 -1.58; Na 1.91 -2.80 -0.58; Na 3.37 -0.05 0.78"}, "highest_top": {"distance_from_the_lowest_site_Å": 7.6, "film's_bonds_changed_since_then": {"broken": {"Na–O": 40, "Si–O": 2}, "made": {"Na–O": 38, "Si–O": 2}}, "neighbours_Å": "O 1.97, O 1.99, O 2.13, O 2.18", "guest's_Bader_charge_e": 1.79, "cell's_moment_μB": 0, "film's_strain_energy_eV": 4.92, "atoms_within_3.6_Å_of_the_guest_xyz": "O -0.16 1.10 1.62; O 1.70 -0.87 0.56; O -0.27 1.56 -1.42; O -1.38 -1.14 -1.24; Na 0.52 -0.80 2.76; Na -0.82 2.78 0.31; O -1.46 -1.85 1.76; Si -0.26 -2.16 -2.14; O -3.11 0.55 -0.24; Si -2.75 -0.33 -1.58; O 0.89 -1.29 -2.80; O 0.19 -3.12 -0.96; Na 1.40 0.89 -2.96; Si -1.56 2.08 -2.19; Si 3.14 -0.61 1.18; Si -0.52 2.06 2.85"}, "hops": [{"top_eV": 1.4, "neighbours_at_the_top_Å": "O 1.89, O 1.89, O 1.90, O 2.65", "next_site_eV": 0.67, "neighbours_there_Å": "O 1.92, O 1.93, O 1.93, O 1.94, Na 2.85", "guest_moves_Å": 1.0, "film's_largest_move_Å": 2.1, "lesser_sites_passed": 3}, {"top_eV": 1.63, "neighbours_at_the_top_Å": "O 1.91, O 1.91, O 1.96, O 1.98", "next_site_eV": 0.8, "neighbours_there_Å": "O 1.87, O 1.93, O 1.96, O 2.08", "guest_moves_Å": 0.4, "film's_largest_move_Å": 1.7, "lesser_sites_passed": 1}, {"top_eV": 2.43, "neighbours_at_the_top_Å": "O 1.93, O 1.94, O 2.11, O 2.43, O 2.65", "next_site_eV": 1.36, "neighbours_there_Å": "O 1.94, O 1.99, O 2.01, O 2.04", "guest_moves_Å": 6.4, "film's_largest_move_Å": 2.9, "lesser_sites_passed": 8}, {"top_eV": 2.67, "neighbours_at_the_top_Å": "O 1.97, O 1.99, O 2.13, O 2.18", "next_site_eV": 1.0, "neighbours_there_Å": "O 2.02, O 2.05, O 2.06, O 2.18, O 2.18", "guest_moves_Å": 3.0, "film's_largest_move_Å": 5.0, "lesser_sites_passed": 4}, {"top_eV": 2.21, "top_is": "the highest point of a pull or a band, as no saddle converged", "neighbours_at_the_top_Å": "O 1.94, O 2.02, O 2.06, O 2.13, O 2.48, Na 3.02", "next_site_eV": 1.12, "neighbours_there_Å": "O 1.95, O 2.03, O 2.04, O 2.04", "guest_moves_Å": 2.7, "film's_largest_move_Å": 4.0, "lesser_sites_passed": 4}, {"top_eV": 2.21, "neighbours_at_the_top_Å": "O 1.91, O 1.93, O 1.98, O 2.56, O 2.57", "next_site_eV": 1.95, "neighbours_there_Å": "O 1.91, O 1.92, O 1.98, O 2.03, Na 2.64", "guest_moves_Å": 3.0, "film's_largest_move_Å": 2.2, "lesser_sites_passed": 4}], "film's_bonds_changed_at_the_end": {"broken": {"Na–O": 40, "Si–O": 2}, "made": {"Na–O": 38, "Si–O": 2}}, "lasting_change_in_the_film_eV": 0.72}}}, "doubts": ["Some of these results are doubtful; see the notes after them."], "notes_on_the_results": {"doubts": ["In cell 2 the guest leaves the film damaged, so a lower way probably exists, which may be a collective one."]}, "run_times": ["further relaxations at one charge, in r²SCAN at the searches' cutoff, in our DFT code, 2 runs (109 atoms): 1,022 to 1,055 s each on 8 vCPUs (AMD EPYC, Intel Xeon).", "a stretch of the search for hops, in r²SCAN at the searches' cutoff, in our DFT code, 7 runs (109 atoms): 925 to 9,550 s each on 16 vCPUs (AMD EPYC, AMD EPYC 9755, Intel Xeon, Intel Xeon 6975P-C).", "searches for saddles and their ends with a learned potential, and not DFT, 6 runs (109 atoms): 627 to 957 s each on one shared H100.", "saddles from proposed paths, in r²SCAN at the searches' cutoff, in our DFT code, 2 runs (109 atoms): 2,168 to 6,642 s each on 8 vCPUs (AMD EPYC 9755, Intel Xeon).", "single points in r²SCAN, with the search for lower states, in our DFT code, 9 runs (108 to 109 atoms): 107 to 347 s each on 8 vCPUs (AMD EPYC 9755).", "single points in r²SCAN, then r²SCAN+rVV10, then PBEsol, with the search for lower states, in our DFT code, 5 runs (109 atoms): 59 to 108 s each on 8 vCPUs (AMD EPYC 9755).", "single points in HSE06, then DD-PBE0, with the search for lower states, in our DFT code, 5 runs (109 atoms): 14 to 17 s each on one H100.", "relaxations of the film with the guest taken out, in r²SCAN at the searches' cutoff, in our DFT code, 3 runs (108 atoms): 294 to 663 s each on 4 vCPUs (AMD EPYC 9755).", "a stretch of the search for hops, in r²SCAN at the searches' cutoff, in our DFT code, 2 runs (109 atoms): 327 to 702 s each on one H100.", "saddles from proposed paths, in r²SCAN at the searches' cutoff, in our DFT code (109 atoms): 115 s on one H100.", "bands that could complete a lower chain, in r²SCAN at the searches' cutoff, in our DFT code (109 atoms): 61 s on one H100."]}